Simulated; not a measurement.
{"material": "amorphous SiO₂/largely crystalline HfO₂ with an oxide layer of Ta", "family": "dipole layers between amorphous silica and largely crystalline hafnia", "design": {"dopant": "Ta", "codopant": null, "share": 50}, "added_cations_1e14_per_cm2": {"Ta": 7.26}, "method": "Learned potentials made this structure. NEP89 quenched the two films, and PET-MAD relaxed them, and then, with every mass set to 25 u, melted the middle of the stack at 5000 K, held it at 3200 K for 4.5 ps, cooled it to 1400 K in 9 ps and then to 100 K, and relaxed it. r²SCAN at 500 eV (PAW, Γ point, dipole correction) then relaxed it for up to 12 steps, towards 0.12 eV/Å. Atoms tagged 0 stayed where the potentials put them, and those tagged 2 moved as one body. The undoped stacks' and crystalline oxides' values were calculated beforehand in the DFT code, with the same PAW files. A threshold shift is the vacuum step of a blank, which is the same stack with a layer of HfO₂, less this stack's.", "check_against_measurements": "This method missed its check: for six elements, differences between mean shifts were 0.32 V off, where 0.25 was allowed and predicting no change gives 0.44. That supports a large change's direction, and not its size. The other quantities are unchecked.", "limits": "There is no silicon channel, gate metal or fixed charge, and the layer was put at the interface by hand. The potentials have no explicit long-range electrostatics. PET-MAD's energies favour large dipoles more than r²SCAN's do, so it probably exaggerates differences between layers. The slab's free faces can set its gap. The melt's height is fixed by an assumed volume for each oxide, which the added thickness mostly repeats.", "note": "This is one small glass. Its step scatters from glass to glass by 0.6 to 1.2 V, depending on the layer, so only the mean of many is a prediction. A state's shares are as the DFT code divides it among the atoms, and another division would give other shares.", "zero_of_the_shifts": "The blank only adds HfO₂ to HfO₂, which should shift nothing, yet its vacuum step lies 0.26 ± 0.05 V from that of the stack with no layer, for an unknown cause. So the zero of these shifts is unsure by about that much, and those from the blank were mostly more negative than the measured ones. This layer's mean shift is negative from the blank and positive from the stack with no layer, so the calculation doesn't show which way it moves a threshold.", "threshold_shift_of_all_cells_V": {"mean": -0.119, "standard_error": 0.067, "cells": 127, "mean_from_the_stack_with_no_layer": 0.142}, "r2SCAN": {"vacuum_step_hafnia_less_silica_eV": -1.633, "slab_gap_eV": 3.571, "highest_filled_state_shares": {"Si": 0.0, "O": 0.94, "Hf": 0.06, "Ta": 0.0}, "lowest_empty_state_shares": {"Si": 0.0, "O": 0.33, "Hf": 0.02, "Ta": 0.64}, "threshold_shift_V": -0.671, "largest_force_left_eV_per_angstrom": 0.062, "dopants": {"Ta": {"effective_coordination_number": 5.43, "oxygen_bond_angstrom": 1.966, "share_of_its_oxygens_on_Si": 0.17, "share_of_its_oxygens_on_Hf": 0.53}}, "Si_O_Si_bridges": 45, "oxygens_on_one_Si": 6, "O_O_bonds": 0}, "structure_from_the_learned_potentials": {"cell_angstrom": [10.5, 10.5, 30.0], "elements": "Si O Si Si Si O O Si O O Si O O O O O Si O Si O O O O Si O Si Si O O O O Si O O O Si Si Si O O O Si Si Si Si O Si O O O O O O Si O O Si O O O O O O O O O Si O O Si O O Hf Hf O O O O Hf O Hf O O O O O O O Hf O O O O Hf Hf O O O Hf Hf O O Hf Hf O O O Hf O O O O O O O Hf Hf O Hf O O O O O O O O Hf O Hf O Hf Hf O O Hf O Hf O Hf O Hf Hf O Ta O O O O Ta O O O O O O O Ta O O O O O Ta O O Ta Ta Ta Ta O O", "tags": "0001010000011000011101010110001101000011101101101010110000110100111010112122212111221112112122221221222122112211222122111122111212112112212211111111111111111111111111111111", "positions_angstrom": [[4.517, 4.554, 6.31], [3.075, 4.313, 7.003], [4.161, 9.939, 6.327], [6.884, 7.597, 12.391], [8.043, 7.101, 6.392], [4.48, 0.714, 10.294], [4.951, 3.144, 5.653], [3.866, 0.668, 8.808], [1.1, 3.578, 8.67], [8.564, 9.489, 8.758], [5.426, 1.963, 6.67], [7.282, 8.508, 11.068], [10.445, 1.983, 12.341], [9.339, 2.092, 8.398], [1.422, 2.11, 6.562], [8.844, 5.83, 5.796], [1.598, 0.598, 7.143], [3.85, 8.949, 13.159], [3.535, 1.076, 11.56], [9.836, 8.382, 10.866], [9.036, 8.365, 6.454], [3.631, 5.226, 11.29], [6.899, 2.22, 7.236], [9.033, 5.924, 13.605], [2.257, 0.732, 8.622], [4.536, 6.531, 10.938], [8.563, 9.281, 10.382], [7.51, 6.721, 7.89], [4.508, 1.939, 8.024], [8.569, 0.456, 6.501], [2.468, 10.333, 11.464], [0.012, 8.351, 12.353], [5.689, 4.797, 7.417], [3.391, 3.865, 13.592], [2.621, 10.382, 6.108], [6.006, 6.187, 8.189], [9.541, 4.578, 6.512], [8.461, 1.982, 7.017], [3.625, 7.874, 10.692], [5.55, 6.144, 9.733], [8.713, 0.27, 11.071], [9.264, 9.726, 7.291], [2.866, 4.028, 12.046], [2.908, 8.793, 11.836], [1.624, 3.633, 7.117], [10.218, 9.841, 12.981], [9.463, 0.686, 12.451], [5.227, 0.574, 5.855], [5.428, 6.94, 12.208], [0.638, 4.596, 6.252], [1.288, 4.31, 12.08], [5.017, 7.252, 7.468], [8.371, 1.205, 13.572], [3.954, 10.287, 14.073], [9.304, 4.631, 8.145], [4.519, 5.859, 5.319], [5.155, 7.275, 5.842], [0.322, 10.137, 7.336], [7.798, 6.288, 12.617], [4.227, 1.008, 13.02], [6.736, 7.377, 5.458], [6.961, 8.5, 13.749], [4.384, 8.617, 5.42], [4.37, 9.854, 7.966], [10.058, 7.145, 13.303], [9.705, 3.687, 10.575], [10.344, 3.592, 12.06], [8.979, 3.137, 5.995], [4.398, 2.187, 15.87], [10.008, 3.449, 9.03], [3.029, 2.583, 11.325], [9.48, 4.418, 13.133], [3.61, 2.922, 23.161], [1.832, 6.593, 20.586], [8.854, 1.511, 22.676], [3.612, 1.55, 24.635], [1.863, 4.04, 22.859], [3.464, 0.035, 17.35], [0.112, 2.925, 23.156], [7.143, 2.641, 21.061], [5.574, 1.506, 20.491], [0.166, 5.065, 17.454], [5.359, 1.511, 22.675], [3.608, 6.809, 24.606], [8.72, 10.15, 19.016], [0.199, 7.957, 21.019], [10.484, 0.183, 20.702], [1.865, 9.296, 22.847], [5.322, 6.362, 20.562], [3.555, 5.25, 20.978], [7.111, 4.37, 24.68], [0.066, 5.397, 20.638], [3.607, 4.367, 24.681], [0.114, 8.18, 23.127], [5.359, 5.518, 24.245], [8.859, 4.037, 22.864], [5.043, 10.192, 19.576], [3.617, 9.606, 24.665], [8.864, 0.255, 24.253], [0.031, 9.188, 19.296], [5.359, 4.037, 22.869], [0.113, 4.37, 24.674], [7.114, 8.176, 23.131], [3.49, 3.878, 19.463], [0.11, 6.81, 24.599], [5.356, 6.765, 22.653], [2.307, 10.114, 19.883], [8.682, 6.35, 20.557], [5.368, 9.294, 22.85], [1.863, 6.769, 22.649], [2.135, 5.314, 15.717], [5.218, 7.4, 15.626], [7.108, 1.552, 24.637], [0.115, 9.607, 24.665], [0.113, 1.551, 24.626], [8.753, 1.288, 20.504], [3.615, 8.177, 23.129], [7.108, 6.81, 24.608], [8.975, 6.283, 17.117], [3.589, 7.85, 20.78], [1.955, 2.62, 16.342], [4.443, 2.256, 18.626], [8.855, 6.766, 22.65], [7.117, 9.606, 24.671], [6.995, 5.389, 20.788], [3.653, 2.452, 21.018], [0.036, 2.689, 21.038], [1.862, 5.518, 24.238], [9.053, 7.538, 18.921], [7.108, 2.923, 23.162], [9.221, 2.452, 18.847], [6.946, 9.242, 19.334], [8.86, 5.517, 24.24], [6.15, 9.847, 17.353], [7.129, 7.921, 20.919], [5.366, 0.255, 24.254], [1.867, 1.513, 22.674], [0.107, 3.965, 19.23], [8.863, 9.295, 22.848], [1.866, 0.256, 24.251], [0.201, 7.428, 16.654], [1.684, 1.324, 20.623], [3.552, 8.915, 18.867], [1.61, 7.784, 18.878], [7.782, 3.232, 17.696], [8.187, 9.907, 15.744], [1.568, 8.028, 12.205], [5.183, 10.199, 15.125], [3.483, 7.152, 17.442], [3.294, 3.769, 15.462], [8.758, 5.919, 15.172], [10.494, 0.924, 15.496], [5.499, 7.624, 18.854], [1.763, 2.698, 19.135], [6.988, 4.916, 17.081], [0.805, 10.297, 17.722], [8.669, 4.858, 18.812], [5.205, 1.119, 17.223], [7.083, 0.124, 20.847], [9.001, 2.968, 16.323], [2.528, 0.008, 14.832], [4.96, 5.15, 18.839], [7.233, 7.49, 16.948], [5.462, 6.311, 17.204], [6.913, 1.822, 16.281], [6.719, 1.831, 18.638], [1.71, 0.73, 16.395], [8.635, 1.18, 15.425], [1.63, 6.383, 17.198], [6.526, 8.808, 15.602], [2.048, 5.247, 18.912], [4.569, 4.824, 16.282]]}, "structure_after_r2SCAN": {"cell_angstrom": [10.5, 10.5, 30.0], "elements": "Si O Si Si Si O O Si O O Si O O O O O Si O Si O O O O Si O Si Si O O O O Si O O O Si Si Si O O O Si Si Si Si O Si O O O O O O Si O O Si O O O O O O O O O Si O O Si O O Hf Hf O O O O Hf O Hf O O O O O O O Hf O O O O Hf Hf O O O Hf Hf O O Hf Hf O O O Hf O O O O O O O Hf Hf O Hf O O O O O O O O Hf O Hf O Hf Hf O O Hf O Hf O Hf O Hf Hf O Ta O O O O Ta O O O O O O O Ta O O O O O Ta O O Ta Ta Ta Ta O O", "tags": "0001010000011000011101010110001101000011101101101010110000110100111010112122212111221112112122221221222122112211222122111122111212112112212211111111111111111111111111111111", "positions_angstrom": [[4.517, 4.554, 6.31], [3.075, 4.313, 7.003], [4.161, 9.939, 6.327], [6.97, 7.537, 12.362], [8.043, 7.101, 6.392], [4.534, 0.677, 10.271], [4.951, 3.144, 5.653], [3.866, 0.668, 8.808], [1.1, 3.578, 8.67], [8.564, 9.489, 8.758], [5.426, 1.963, 6.67], [7.343, 8.484, 11.062], [10.534, 1.951, 12.314], [9.339, 2.092, 8.398], [1.422, 2.11, 6.562], [8.844, 5.83, 5.796], [1.598, 0.598, 7.143], [3.929, 8.89, 13.142], [3.605, 1.025, 11.547], [9.899, 8.344, 10.846], [9.036, 8.365, 6.454], [3.717, 5.167, 11.287], [6.899, 2.22, 7.236], [9.106, 5.884, 13.568], [2.257, 0.732, 8.622], [4.608, 6.481, 10.952], [8.623, 9.251, 10.374], [7.51, 6.721, 7.89], [4.508, 1.939, 8.024], [8.569, 0.456, 6.501], [2.543, 10.278, 11.454], [0.087, 8.31, 12.331], [5.689, 4.797, 7.417], [3.404, 3.786, 13.548], [2.621, 10.382, 6.108], [6.006, 6.187, 8.189], [9.541, 4.578, 6.512], [8.461, 1.982, 7.017], [3.708, 7.822, 10.691], [5.605, 6.116, 9.736], [8.806, 0.236, 11.053], [9.264, 9.726, 7.291], [2.917, 3.971, 11.999], [2.982, 8.739, 11.825], [1.624, 3.633, 7.117], [10.32, 9.807, 12.952], [9.56, 0.648, 12.427], [5.227, 0.574, 5.855], [5.514, 6.873, 12.213], [0.638, 4.596, 6.252], [1.346, 4.276, 11.968], [5.017, 7.252, 7.468], [8.446, 1.144, 13.534], [4.031, 10.231, 14.047], [9.304, 4.631, 8.145], [4.519, 5.859, 5.319], [5.155, 7.275, 5.842], [0.322, 10.137, 7.336], [7.908, 6.234, 12.533], [4.31, 0.954, 12.999], [6.736, 7.377, 5.458], [7.056, 8.409, 13.738], [4.384, 8.617, 5.42], [4.37, 9.854, 7.966], [10.127, 7.119, 13.3], [9.698, 3.656, 10.577], [10.406, 3.557, 12.028], [8.979, 3.137, 5.995], [4.479, 2.125, 15.853], [10.008, 3.449, 9.03], [3.086, 2.524, 11.292], [9.591, 4.382, 13.138], [3.6, 2.814, 23.112], [1.832, 6.496, 20.542], [8.843, 1.403, 22.627], [3.602, 1.441, 24.587], [1.853, 3.932, 22.81], [3.512, -0.067, 17.309], [0.101, 2.817, 23.108], [7.139, 2.538, 21.012], [5.57, 1.401, 20.457], [0.17, 4.982, 17.424], [5.348, 1.403, 22.626], [3.598, 6.701, 24.558], [8.728, 10.058, 18.974], [0.203, 7.866, 20.969], [10.49, 0.091, 20.646], [1.855, 9.188, 22.798], [5.312, 6.261, 20.511], [3.556, 5.136, 20.941], [7.1, 4.262, 24.631], [0.075, 5.31, 20.596], [3.597, 4.259, 24.633], [0.104, 8.072, 23.079], [5.348, 5.41, 24.196], [8.849, 3.929, 22.816], [5.056, 10.092, 19.535], [3.606, 9.498, 24.617], [8.853, 0.147, 24.204], [0.038, 9.095, 19.252], [5.348, 3.929, 22.82], [0.102, 4.262, 24.625], [7.103, 8.068, 23.083], [3.491, 3.778, 19.416], [0.1, 6.701, 24.55], [5.346, 6.656, 22.604], [2.334, 10.025, 19.848], [8.676, 6.249, 20.51], [5.358, 9.186, 22.801], [1.853, 6.661, 22.6], [2.161, 5.181, 15.716], [5.248, 7.377, 15.606], [7.098, 1.444, 24.588], [0.105, 9.499, 24.617], [0.102, 1.443, 24.578], [8.752, 1.191, 20.459], [3.604, 8.069, 23.08], [7.098, 6.702, 24.559], [9.004, 6.198, 17.074], [3.595, 7.745, 20.724], [2.047, 2.523, 16.347], [4.46, 2.159, 18.597], [8.844, 6.658, 22.601], [7.107, 9.498, 24.622], [6.984, 5.291, 20.729], [3.644, 2.349, 20.972], [0.031, 2.595, 20.988], [1.852, 5.41, 24.189], [9.076, 7.441, 18.877], [7.098, 2.815, 23.114], [9.234, 2.356, 18.803], [6.964, 9.147, 19.296], [8.85, 5.409, 24.191], [6.195, 9.762, 17.327], [7.136, 7.817, 20.872], [5.355, 0.147, 24.205], [1.856, 1.405, 22.625], [0.113, 3.873, 19.2], [8.853, 9.186, 22.799], [1.856, 0.147, 24.202], [0.225, 7.337, 16.603], [1.687, 1.226, 20.577], [3.565, 8.826, 18.823], [1.617, 7.691, 18.836], [7.804, 3.139, 17.66], [8.257, 9.843, 15.724], [1.64, 7.971, 12.18], [5.266, 10.148, 15.091], [3.498, 7.06, 17.394], [3.354, 3.688, 15.414], [8.764, 5.872, 15.125], [10.56, 0.88, 15.465], [5.523, 7.532, 18.806], [1.764, 2.605, 19.094], [7.01, 4.846, 17.072], [0.855, 10.218, 17.696], [8.683, 4.756, 18.789], [5.253, 1.033, 17.196], [7.09, 0.024, 20.802], [9.014, 2.925, 16.271], [2.602, -0.055, 14.798], [4.93, 5.074, 18.768], [7.268, 7.412, 16.917], [5.497, 6.238, 17.15], [6.974, 1.71, 16.264], [6.734, 1.739, 18.603], [1.77, 0.646, 16.366], [8.703, 1.112, 15.385], [1.647, 6.289, 17.168], [6.594, 8.744, 15.576], [2.055, 5.156, 18.873], [4.64, 4.785, 16.148]]}, "run_times": ["melt and quench of 2 cells with the learned potential PET-MAD, 64 runs (172 atoms): 2,169 to 5,211 s each on 4 vCPUs (AMD EPYC, Intel Xeon).", "r²SCAN relaxation, 128 runs (172 atoms): 123 to 933 s each on 16 vCPUs (AMD EPYC, Intel Xeon).", "HSE06 single point, 4 runs (172 atoms): 501 to 856 s each on 16 vCPUs (AMD EPYC, Intel Xeon)."]}